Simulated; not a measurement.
{"formula": "Pd2Cu6Ge", "space_group": "C2/m", "property": "electric field gradients and quadrupole couplings", "method": {"name": "r²SCAN", "program": "our DFT code", "known_error": "In our tests on 74 crystals, 83 quadrupole couplings of various elements lay typically 10% from the measured ones, and within 25% four times in five, though small ones can be far off."}, "notes": ["The gradients are for atoms at rest. Vzz is the tensor's principal value of largest size. A coupling is the size of eQVzz/h, for the isotope's tabulated quadrupole moment Q (Stone, IAEA, INDC(NDS)-0833, 2021). A site's number counts its element's sites in the structure's order.", "The gradient at Pd is what is left of large parts that cancel. In our repeats of gradients over 0.3 × 10²¹ V/m² that passed our other checks, our DFT code's and VASP's sizes differed by over a quarter at 3 of 36 sites of Pd and 12 of 55 of Pt."], "caution": "Some of these results are doubtful; see the notes after them.", "values": {"sites": {"Pd": {"Vzz_1e21_V_per_m2": -2.47, "asymmetry": 0.22, "isotope": "105Pd", "quadrupole_coupling_size_MHz": 39.5, "highest_NQR_line_MHz": 11.7}, "Cu1": {"Vzz_1e21_V_per_m2": 1.51, "asymmetry": 0.95, "Vzz_axis": "towards a neighbouring Pd", "isotope": "63Cu", "quadrupole_coupling_size_MHz": 8.03, "highest_NQR_line_MHz": 4.57}, "Cu2": {"Vzz_1e21_V_per_m2": 1.89, "asymmetry": 0.67, "Vzz_axis": "at 61° to its shortest bond (to Cu)", "isotope": "63Cu", "quadrupole_coupling_size_MHz": 10.0, "highest_NQR_line_MHz": 5.37}, "Ge": {"Vzz_1e21_V_per_m2": -10.6, "asymmetry": 0.53, "isotope": "73Ge", "quadrupole_coupling_size_MHz": 50.3, "highest_NQR_line_MHz": 8.19}}}, "structure": {"cell": {"a": 7.446, "b": 4.927, "c": 6.512, "beta": 101.67}, "sites": [["Pd", "4i", 0.3163, 0, 0.9262], ["Cu", "4i", 0.2492, 0, 0.4987], ["Cu", "8j", 0.0327, 0.2553, 0.6898], ["Ge", "2a", 0, 0, 0]], "relaxed_in": "r²SCAN", "starting_structure": "a calculated one from the Alexandria database"}, "ground_state": {"method": "r²SCAN", "program": "our DFT code", "energy_above_hull_meV_per_atom": 104, "magnetic_order": "none"}, "notes_on_the_results": {"notes": ["By Löwdin's projections, Cu1's d orbitals hold 9.81 electrons, and dxy + dx²−y² − (dxz + dyz)/2 − dz² is −0.02, with z along the axis of Vzz; Cu2's d orbitals hold 9.78 electrons, and dxy + dx²−y² − (dxz + dyz)/2 − dz² is 0.00, with z along the axis of Vzz. These counts move charge from anions to cations, so they compare only between sites with like neighbours, and to about 0.03 electron. A positive imbalance makes Vzz more positive, but uneven p orbitals, which aren't counted, often outweigh it.", "At Pd and Ge, a coarser mesh of k-points may change the gradient by up to a quarter, or by 0.04 × 10²¹ V/m² where it is small.", "Where the asymmetry is near 1, Vzz's sign and axis say little."]}, "run_times": {"this_property": ["Our DFT code, r²SCAN single point with electric field gradients, 2 runs (9 atoms): 62 s (1,568 k-points) and 70 s (3,388 k-points) on 16 vCPUs (Intel Xeon).", "Our DFT code, r²SCAN single point (9 atoms, 726 k-points): 13 s on 16 vCPUs (AMD EPYC).", "Together these used 39 vCPU-minutes."]}}